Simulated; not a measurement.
{"film": "amorphous CaMgSi₂O₆", "gas": "H₂O", "bond": "Mg–O", "reaction": "Mg–O + H₂O → Mg–OH + H–O", "method": "Plane-wave PAW DFT in VASP 6.6.1, at Γ, in fixed periodic cells with one molecule and no spin. The learned potential PET-MAD, with D3(BJ), proposed paths from each bond's roomiest sides, chose the bonds that DFT repeats, and chose the optimiser's steps. r²SCAN+rVV10 converged every minimum and saddle on its own forces at 400 eV, and relaxed down both sides of each saddle. Vibrations, and the energies that an outcome or a doubt quotes, are also at those settings. The other energies are single points at those structures, at 600 eV and with harder PAW datasets for most non-metals, in r²SCAN+rVV10, r²SCAN, rev-vdW-DF2 and PBE0-D3(BJ), of which the last three may prefer other structures. The top and the products were also tried as a triplet and with opposed spins, in r²SCAN+rVV10.", "cells": "The film is modelled by 6 periodic cells, with no surface, which were chosen from 8 for a low energy, a wide gap and few dangling bonds. First the learned potential PET-MAD-S 1.6 quenched them from the melt at a median of about 70 K/ps, with springs to keep hot anions from pairing. r²SCAN, in an earlier build of our DFT code, then aged each by keeping whichever of over 100 local disturbances lowered it, and r²SCAN+rVV10 relaxed it to zero stress. This record uses 3 of them, with their atoms relaxed again in VASP.", "atoms_in_a_cell": {"Ca": 11, "Mg": 11, "O": 66, "Si": 22}, "check_against_measurements": "These reactions missed our check against the literature, which is thin, and covers only H₂O and H₂ at Si–O, Ge–O, Si–Si and Si–N. With zero-point energies, r²SCAN+rVV10's lowest energies of reaction were 0.5 to 1.6 eV under four measured enthalpies, in silica, a sodium silicate and amorphous silicon, with one sign right. That mean error of 1.1 eV, or 530% of their size, misses both our first mark of 35% and the looser 0.3 eV that replaced it. Looking afterwards, we found each measured value between our lowest and typical ones, so these quickly made cells' most strained bonds are probably weaker than those that such measurements see. Only two of three measured orders were right, as H₂ came out harder to free from silicon than from its nitride. Two barriers met their mark of 25% on average, which says little: H₂'s release from silicon was 36% too high, and SiO₂'s typical barrier for H₂O matched a value that a model only extrapolates from the growth of cracks.", "known_errors": "In 14 such reactions of small molecules, all four functionals put the top too low against CCSD(T), by 0.16 to 0.23 eV on average (12 to 18%). So their agreement doesn't bound the error, and a rate may be 10³ to 10⁴ times too high at 25 °C, though tunnelling would raise the true one. Their energies of reaction were 0.03 to 0.05 eV off (4 to 8%). At 26 bonds in films, none of them a sulphide or selenide, our second DFT code agreed in r²SCAN+rVV10 to about 0.01 eV (1 to 2%). So did a 2×2×2 mesh, but for In₂O₃ and silicon's Si–Si, where it was 0.05 to 0.08 eV higher (3 to 13%). The search can miss the molecule's lowest pose near a bond, which leaves a barrier too low. The rest is by the learned potential. In a cell twice as wide, tops moved by 0.05 eV on average (3%) and products by 0.08 eV (13%), mostly down. The choice of random bonds leaves a typical value unsure by about 0.2 eV (11% of a top, and 27% of an energy of reaction), and a lowest value depends on these cells' few most strained bonds. The search is less sure in a film with a metal. In three of six such cases, twice the effort found a top or products 0.3 to 0.4 eV lower (about half the lowest values' mean size). It moved medians by up to 0.4 eV (45% of their mean size) for H₂O, and by up to 1.9 eV (160%) for HBr in Al₂O₃, so a large molecule's typical values in a dense film mean little.", "definitions": "The molecule H–Y splits across one of the film's bonds M–X, to give M–Y and X–H. Here M is Mg, X is O, and Y is the molecule's O. At a metal, Y usually ends among several cations, of which M is only one and needn't be the nearest, so a film's different bonds can give much the same products. Energies over the free gas include the strain of making room in a cell of fixed volume, which a surface would spare, and which can outweigh the bonds' own energies in a dense film or for a large molecule. The molecule reacts alone, inside the film. A second molecule, a surface, a charge or a radical can lower the barrier greatly. Other reactions, as where H goes to an atom that isn't bonded to M, weren't searched, and may be easier or end lower. These products too may lie lower once they have moved further apart. The top is the path's highest saddle, and the barrier counts from the lowest minimum found before it, which is usually the intact molecule near the bond or bound to M. Its way through the film to that minimum isn't included, and may be the slower step. The potential also proposed other forms of the molecule and of the products near the path's two ends, and the ways between those and the path weren't followed. The energy of reaction is that of the products' lowest form found. Where the film relaxed lower once the gas was taken away, energies count from that. Rates are for one bond, by harmonic transition-state theory, with no tunnelling or back reaction. Only the molecule, M, X and X's own H vibrate, none more softly than 60 cm⁻¹. A prefactor goes with the barrier as given, and so holds the zero-point term. The rate at 1 bar is the rate once there times the chance that a molecule is there, in equilibrium with an ideal gas, and free energies have each gas at 1 bar. The film needn't last at these temperatures.", "search": "The cells have 151 such bonds. The potential searched 24 at random, and 24 more whose tops or products were their cell's lowest in a quicker look at the rest. At the random ones it found a saddle at 18, other bonds reacting too or instead at 2, products that didn't last at 2 and no path at 2. Those counts aren't DFT's. At each bond with a barrier the potential then tried eight more poses of the intact molecule, and any in which the film had moved far or settled was passed over. DFT relaxed the lowest if it looked likely to add at least 0.08 eV and a tenth to the barrier, beyond any lasting change of the film at the path's start. ", "summary_eV": {"the lowest top over the free gas": {"r²SCAN+rVV10": -0.96, "r²SCAN": -0.71, "rev-vdW-DF2": -0.9, "PBE0-D3(BJ)": -0.83, "note": "Of the 5 bonds studied, the molecule falls apart from a start with the bond already open at 1. The lowest start from which it falls apart lies about 0.6 eV under the free gas, in r²SCAN+rVV10. M and X stay bonded. With the gas taken from the path's start, the film relaxes to a form 0.53 eV over its first, so energies over the bare film may be too high by as much, and the barrier off by as much."}, "the barrier at the bond with the lowest top": {"r²SCAN+rVV10": 0.32, "r²SCAN": 0.32, "rev-vdW-DF2": 0.29, "PBE0-D3(BJ)": 0.35, "note": "Of the 5 bonds studied, the molecule falls apart from a start with the bond already open at 1. M and X stay bonded. With the gas taken from the path's start, the film relaxes to a form 0.53 eV over its first, so energies over the bare film may be too high by as much, and the barrier off by as much."}, "the lowest energy of reaction": {"r²SCAN+rVV10": -1.21, "r²SCAN": -0.96, "rev-vdW-DF2": -1.13, "PBE0-D3(BJ)": -1.12, "note": "M and X stay bonded. With the gas taken from the path's start, the film relaxes to a form 0.53 eV over its first, so energies over the bare film may be too high by as much, and the barrier off by as much."}, "a typical top over the free gas": {"r²SCAN+rVV10": 0.78, "r²SCAN": 1.0, "rev-vdW-DF2": 1.05, "PBE0-D3(BJ)": 0.85, "note": "It's over 3 bonds. M and X stay bonded at 3 of them."}, "a typical barrier": {"note": "None is given at a metal, where it would mostly measure dragging a bound molecule from another cation to a crowded bond."}, "a typical energy of reaction": {"r²SCAN+rVV10": 0.49, "r²SCAN": 0.72, "rev-vdW-DF2": 0.73, "PBE0-D3(BJ)": 0.58, "note": "It's over 3 bonds. M and X stay bonded at 3 of them."}}, "methods_agree_on": {"the sign of the lowest energy of reaction": true, "the sign of a typical energy of reaction": true, "the order of the bonds' tops": true, "the order of their energies of reaction": true}, "bonds": [{"cell": 1, "atoms_M_and_X": [14, 49], "chosen_for": "being typical", "outcome": "The path has one saddle. The molecule rests on another atom than M, and the barrier includes its move from there, where it may split more easily. The products' lowest form is 0.08 eV under the path's own end. M and X stay bonded in the products.", "over_the_free_gas_and_the_bare_film_eV": {"before the top": {"r²SCAN+rVV10": -0.03, "r²SCAN": 0.22, "rev-vdW-DF2": 0.23, "PBE0-D3(BJ)": 0.09}, "top": {"r²SCAN+rVV10": 0.99, "r²SCAN": 1.21, "rev-vdW-DF2": 1.36, "PBE0-D3(BJ)": 1.07}, "products": {"r²SCAN+rVV10": 0.69, "r²SCAN": 0.9, "rev-vdW-DF2": 1.06, "PBE0-D3(BJ)": 0.75}}, "barrier_eV": {"r²SCAN+rVV10": 1.02, "r²SCAN": 0.99, "rev-vdW-DF2": 1.13, "PBE0-D3(BJ)": 0.98}, "r²SCAN+rVV10": {"zero-point_energies_to_add_eV": {"before the top": 0.14, "top": 0.12, "products": 0.15}, "top's_imaginary_wavenumber_with_the_rest_of_the_film_held_per_cm": 520, "bare_film": {"M's_neighbours_Å": "O 1.93, O 2.01, O 2.01, O 2.08, O 2.53, O 2.59", "X's_neighbours_Å": "Si 1.62, Mg 2.01, Mg 2.32, Ca 2.68", "angles_at_X_from_M_degrees": [100, 110, 126], "distances_Å": {"M–X": 2.01}, "Bader_charges": {"M": 1.69, "X": -1.63}, "gap_at_Γ_eV": {"r²SCAN+rVV10": 4.73, "PBE0-D3(BJ)": 6.69}}, "before the top": {"distances_Å": {"M–X": 2.0, "M–Y": 3.17, "Y–H": 1.01, "X–H": 1.53}, "Bader_charges": {"M": 1.69, "X": -1.6, "Y": -1.34, "H": 0.64}, "Y's_neighbours_Å": "H 0.99, H 1.01, Ca 2.33, Ca 2.51", "other_bonds_changed": {"made": {"Ca–O": 2, "Ca–O(Y)": 2}, "parted": {"Ca–O(X)": 1, "Ca–O": 3}}, "gap_at_Γ_eV": {"r²SCAN+rVV10": 4.69, "PBE0-D3(BJ)": 6.64}}, "top": {"distances_Å": {"M–X": 2.06, "M–Y": 1.97, "Y–H": 2.85, "X–H": 0.98}, "Bader_charges": {"M": 1.67, "X": -1.5, "Y": -1.4, "H": 0.63}, "other_bonds_changed": {"made": {"Ca–O": 2, "Ca–O(Y)": 2, "Mg–O": 1}, "parted": {"Ca–O": 5, "Ca–O(X)": 1, "Mg–O": 2}}, "gap_at_Γ_eV": {"r²SCAN+rVV10": 4.42, "PBE0-D3(BJ)": 6.38}}, "products": {"distances_Å": {"M–X": 2.04, "M–Y": 1.97, "Y–H": 3.54, "X–H": 1.01}, "Bader_charges": {"M": 1.67, "X": -1.53, "Y": -1.4, "H": 0.64}, "Y's_neighbours_Å": "H 0.98, Mg 1.97, Ca 2.20, Ca 2.39", "other_bonds_changed": {"made": {"Ca–O": 2, "Ca–O(Y)": 2, "Mg–O": 1}, "parted": {"Ca–O": 4, "Ca–O(X)": 1, "Mg–O": 2}}, "gap_at_Γ_eV": {"r²SCAN+rVV10": 4.51, "PBE0-D3(BJ)": 6.47}}, "atoms_about_M_at_the_top_Å": "Mg(M) 0.00 0.00 0.00; O -0.18 -0.85 -1.73; O(Y) -0.12 1.61 1.12; O 1.25 -1.05 1.14; O 1.43 1.11 -0.89; O(X) -2.01 -0.14 0.45; H -0.29 2.24 0.39; H(H) -2.69 0.56 0.47; Ca 2.15 1.02 1.58; Mg 1.58 -0.05 -2.49; Si -2.36 -1.29 1.59; O -0.67 2.72 -1.42; O -1.57 -2.63 1.13; Mg -2.54 1.89 -1.30; O -1.90 -0.60 2.96; O -2.96 -1.45 -1.65; Ca -1.44 2.46 2.68; O -2.71 2.91 0.52; O 1.02 2.06 3.45; O -4.20 0.87 -0.88; O -3.95 -1.54 1.65; Si -4.29 -0.48 -1.76; O 0.10 4.22 2.30", "rates": {"25 °C": {"log10_prefactor_per_s": 13.1, "log10_rate_once_there_per_s": -4.0, "log10_rate_at_1_bar_per_s": -13.8, "its_range_over_the_methods": [-20.0, -13.8], "free_energy_of_reaction_eV": 1.3}, "400 °C": {"log10_prefactor_per_s": 13.2, "log10_rate_once_there_per_s": 5.6, "log10_rate_at_1_bar_per_s": -3.7, "its_range_over_the_methods": [-6.4, -3.7], "free_energy_of_reaction_eV": 1.97}, "900 °C": {"log10_prefactor_per_s": 13.3, "log10_rate_once_there_per_s": 8.9, "log10_rate_at_1_bar_per_s": -0.1, "its_range_over_the_methods": [-1.7, -0.1], "free_energy_of_reaction_eV": 2.85}}}}, {"cell": 1, "atoms_M_and_X": [15, 35], "chosen_for": "a low top and low products", "outcome": "The path has one saddle. The molecule rests on another atom than M, and the barrier includes its move from there, where it may split more easily. M and X stay bonded in the products.", "over_the_free_gas_and_the_bare_film_eV": {"before the top": {"r²SCAN+rVV10": -1.28, "r²SCAN": -1.04, "rev-vdW-DF2": -1.19, "PBE0-D3(BJ)": -1.18}, "top": {"r²SCAN+rVV10": -0.96, "r²SCAN": -0.71, "rev-vdW-DF2": -0.9, "PBE0-D3(BJ)": -0.83}, "products": {"r²SCAN+rVV10": -1.21, "r²SCAN": -0.96, "rev-vdW-DF2": -1.13, "PBE0-D3(BJ)": -1.12}}, "barrier_eV": {"r²SCAN+rVV10": 0.32, "r²SCAN": 0.32, "rev-vdW-DF2": 0.29, "PBE0-D3(BJ)": 0.35}, "r²SCAN+rVV10": {"zero-point_energies_to_add_eV": {"before the top": 0.08, "top": 0.0, "products": 0.1}, "top's_imaginary_wavenumber_with_the_rest_of_the_film_held_per_cm": 186, "bare_film": {"X's_neighbours_Å": "Si 1.65, Mg 2.02, Ca 2.36", "angles_at_X_from_M_degrees": [88, 118], "distances_Å": {"M–X": 2.02}, "Bader_charges": {"M": 1.68, "X": -1.63}, "gap_at_Γ_eV": {"r²SCAN+rVV10": 4.73, "PBE0-D3(BJ)": 6.69}}, "before the top": {"distances_Å": {"M–X": 2.09, "M–Y": 2.83, "Y–H": 0.99, "X–H": 1.79}, "Bader_charges": {"M": 1.69, "X": -1.61, "Y": -1.38, "H": 0.65}, "Y's_neighbours_Å": "H 0.99, H 1.05, Ca 2.38, Ca 2.39", "other_bonds_changed": {"made": {"Ca–O": 3, "Ca–O(X)": 1, "Ca–O(Y)": 2, "Mg–O": 5}, "parted": {"Ca–O": 10, "Ca–O(X)": 1, "Mg–O": 2}}, "gap_at_Γ_eV": {"r²SCAN+rVV10": 4.65, "PBE0-D3(BJ)": 6.59}}, "top": {"distances_Å": {"M–X": 2.28, "M–Y": 2.33, "Y–H": 1.35, "X–H": 1.12}, "Bader_charges": {"M": 1.7, "X": -1.55, "Y": -1.42, "H": 0.64}, "other_bonds_changed": {"made": {"Ca–O": 3, "Ca–O(X)": 1, "Ca–O(Y)": 2, "Mg–O": 5}, "parted": {"Ca–O": 10, "Ca–O(X)": 1, "Mg–O": 2}}, "gap_at_Γ_eV": {"r²SCAN+rVV10": 4.66, "PBE0-D3(BJ)": 6.6}}, "products": {"distances_Å": {"M–X": 2.24, "M–Y": 2.01, "Y–H": 2.56, "X–H": 1.01}, "Bader_charges": {"M": 1.69, "X": -1.55, "Y": -1.45, "H": 0.66}, "Y's_neighbours_Å": "H 0.99, Mg 2.01, Ca 2.28, Ca 2.34", "other_bonds_changed": {"made": {"Ca–O": 4, "Ca–O(Y)": 2, "Mg–O": 5}, "parted": {"Ca–O": 6, "Ca–O(X)": 1, "Mg(M)–O": 1, "Mg–O": 2}}, "gap_at_Γ_eV": {"r²SCAN+rVV10": 4.67, "PBE0-D3(BJ)": 6.6}}, "atoms_about_M_at_the_top_Å": "Mg(M) 0.00 0.00 0.00; O 0.46 -0.55 -1.77; O -0.39 0.37 1.93; O 2.13 -0.13 0.37; H(H) -0.63 2.07 -0.40; O -1.55 -1.60 0.35; O(X) 0.20 2.25 0.33; O(Y) -1.48 1.36 -1.18; H -2.28 1.03 -0.68; Si -0.45 2.01 1.89; Ca -1.04 0.31 -3.24; O -3.41 0.21 0.10; Ca 2.57 2.10 1.28; O -2.01 2.46 2.07; O 0.74 2.47 2.88; O -0.34 2.69 -3.47; O -1.70 4.29 -0.61; Ca -2.46 3.18 -2.48", "rates": {"25 °C": {"log10_prefactor_per_s": 14.1, "log10_rate_once_there_per_s": 8.8, "log10_rate_at_1_bar_per_s": 8.8, "its_range_over_the_methods": [8.3, 9.2], "free_energy_of_reaction_eV": -0.66}, "400 °C": {"log10_prefactor_per_s": 13.5, "log10_rate_once_there_per_s": 11.2, "log10_rate_at_1_bar_per_s": 11.1, "its_range_over_the_methods": [10.0, 11.1], "free_energy_of_reaction_eV": -0.02}, "900 °C": {"log10_prefactor_per_s": 13.4, "log10_rate_once_there_per_s": 12.0, "log10_rate_at_1_bar_per_s": 8.9, "its_range_over_the_methods": [7.8, 8.9], "free_energy_of_reaction_eV": 0.8}}}, "doubts": ["Some of these results are doubtful; see the notes after them."], "notes_on_the_results": {"doubts": ["With the gas taken from the path's start, the film relaxes to a form 0.53 eV over its first, so energies over the bare film may be too high by as much, and the barrier off by as much."]}}, {"cell": 1, "atoms_M_and_X": [17, 27], "chosen_for": "a low top", "outcome": "The intact molecule has a shallow minimum there, from which a scan found no hump of over 0.06 eV. ", "over_the_free_gas_and_the_bare_film_eV": {"before the top": {"r²SCAN+rVV10": -0.55, "r²SCAN": -0.29, "rev-vdW-DF2": -0.54, "PBE0-D3(BJ)": -0.44}, "products": {"r²SCAN+rVV10": -0.61, "r²SCAN": -0.36, "rev-vdW-DF2": -0.56, "PBE0-D3(BJ)": -0.52}}, "r²SCAN+rVV10": {"zero-point_energies_to_add_eV": {"before the top": 0.08, "products": 0.09}, "bare_film": {"M's_neighbours_Å": "O 1.90, O 1.98, O 2.05, O 2.10", "X's_neighbours_Å": "Si 1.63, Mg 2.10, Ca 2.28, Ca 2.63", "angles_at_X_from_M_degrees": [92, 97, 110], "distances_Å": {"M–X": 2.1}, "Bader_charges": {"M": 1.69, "X": -1.61}, "gap_at_Γ_eV": {"r²SCAN+rVV10": 4.73, "PBE0-D3(BJ)": 6.69}}, "before the top": {"distances_Å": {"M–X": 3.56, "M–Y": 2.04, "Y–H": 1.08, "X–H": 1.43}, "Bader_charges": {"M": 1.7, "X": -1.56, "Y": -1.41, "H": 0.66}, "Y's_neighbours_Å": "H 1.00, H 1.08, Mg 2.04, Mg 2.11", "other_bonds_changed": {"made": {"Ca–O": 2, "Mg–O(Y)": 1, "Mg(M)–O": 2, "Mg–O": 1, "O–Si": 1}, "parted": {"Ca–O": 2, "Mg(M)–O": 1}}, "gap_at_Γ_eV": {"r²SCAN+rVV10": 4.76, "PBE0-D3(BJ)": 6.71}}, "products": {"distances_Å": {"M–X": 3.55, "M–Y": 1.97, "Y–H": 1.5, "X–H": 1.05}, "Bader_charges": {"M": 1.7, "X": -1.53, "Y": -1.43, "H": 0.66}, "Y's_neighbours_Å": "H 0.98, Mg 1.97, Mg 2.00", "other_bonds_changed": {"made": {"Ca–O": 2, "Mg–O(Y)": 1, "Mg(M)–O": 2, "Mg–O": 1, "O–Si": 1}, "parted": {"Ca–O": 2, "Ca–O(X)": 1, "Mg(M)–O": 1}}, "gap_at_Γ_eV": {"r²SCAN+rVV10": 4.78, "PBE0-D3(BJ)": 6.73}}, "atoms_about_M_in_the_products_Å": "Mg(M) 0.00 0.00 0.00; O 0.02 -1.49 -1.27; O(Y) 1.96 -0.08 0.04; O -0.38 1.67 -1.10; O -2.21 0.23 0.69; H 2.18 -0.32 -0.89; O -0.44 -0.81 2.21; O 0.56 1.99 1.63; H(H) 2.12 -1.41 0.73; Si -1.95 -1.00 1.68; Si -1.01 -1.32 -2.44; Mg 2.69 1.50 1.01; O(X) 2.45 -2.17 1.37; O 2.12 2.86 -0.47; O 2.96 -0.40 -2.67; O 3.54 0.12 2.38; Si 3.82 -1.48 2.00; Ca 1.43 -4.37 1.28; O 3.82 -1.81 3.63; O 5.18 -1.79 1.23", "rates": {"25 °C": {"free_energy_of_reaction_eV": -0.07}, "400 °C": {"free_energy_of_reaction_eV": 0.58}, "900 °C": {"free_energy_of_reaction_eV": 1.41}}}, "doubts": ["Some of these results are doubtful; see the notes after them."], "notes_on_the_results": {"doubts": ["With the gas taken from the path's start, the film relaxes to a form 0.24 eV over its first, so energies over the bare film may be too high by as much."]}}, {"cell": 1, "atoms_M_and_X": [18, 31], "chosen_for": "being typical", "outcome": "The path has one saddle. The barrier counts from another minimum of the molecule's, which lies 0.68 eV under the path's start. The molecule rests on another atom than M, and the barrier includes its move from there, where it may split more easily. M and X stay bonded in the products.", "over_the_free_gas_and_the_bare_film_eV": {"top": {"r²SCAN+rVV10": 1.08, "r²SCAN": 1.3, "rev-vdW-DF2": 1.37, "PBE0-D3(BJ)": 1.13}, "products": {"r²SCAN+rVV10": 0.62, "r²SCAN": 0.85, "rev-vdW-DF2": 0.81, "PBE0-D3(BJ)": 0.71}}, "r²SCAN+rVV10": {"zero-point_energies_to_add_eV": {"before the top": 0.1, "top": 0.09, "products": 0.11}, "top's_imaginary_wavenumber_with_the_rest_of_the_film_held_per_cm": 283, "bare_film": {"X's_neighbours_Å": "Si 1.58, Mg 1.91, Ca 2.37", "angles_at_X_from_M_degrees": [98, 142], "distances_Å": {"M–X": 1.91}, "Bader_charges": {"M": 1.68, "X": -1.61}, "gap_at_Γ_eV": {"r²SCAN+rVV10": 4.73, "PBE0-D3(BJ)": 6.69}}, "before the top": {"distances_Å": {"M–X": 1.91, "M–Y": 3.46, "Y–H": 1.05, "X–H": 3.46}, "Bader_charges": {"M": 1.68, "X": -1.61, "Y": -1.34, "H": 0.65}, "Y's_neighbours_Å": "H 0.97, H 1.05, Ca 2.30, Ca 2.43", "other_bonds_changed": {"made": {"Ca–O(Y)": 2}}, "gap_at_Γ_eV": {"r²SCAN+rVV10": 4.75, "PBE0-D3(BJ)": 6.71}}, "top": {"distances_Å": {"M–X": 2.05, "M–Y": 2.07, "Y–H": 1.74, "X–H": 1.0}, "Bader_charges": {"M": 1.68, "X": -1.51, "Y": -1.38, "H": 0.64}, "other_bonds_changed": {"made": {"Ca–O": 2, "Ca–O(Y)": 2}, "parted": {"Ca–O": 5, "Mg–O": 1}}, "gap_at_Γ_eV": {"r²SCAN+rVV10": 4.45, "PBE0-D3(BJ)": 6.4}}, "products": {"distances_Å": {"M–X": 2.15, "M–Y": 1.96, "Y–H": 3.09, "X–H": 1.0}, "Bader_charges": {"M": 1.68, "X": -1.53, "Y": -1.43, "H": 0.68}, "Y's_neighbours_Å": "H 0.99, Mg 1.96, Ca 2.20, Ca 2.32", "other_bonds_changed": {"made": {"Ca–O(Y)": 2, "Ca–O": 2}, "parted": {"Ca–O": 3, "Mg–O": 1}}, "gap_at_Γ_eV": {"r²SCAN+rVV10": 4.58, "PBE0-D3(BJ)": 6.53}}, "atoms_about_M_at_the_top_Å": "Mg(M) 0.00 0.00 0.00; O -0.83 -0.27 -1.69; O 0.15 -0.67 1.83; H(H) 1.54 0.02 -1.27; O -1.36 1.47 0.29; O(X) 1.63 0.91 -0.83; O(Y) 1.26 -1.54 -0.57; H 0.83 -2.12 -1.22; Si -1.63 -1.62 -1.87; O -1.10 -2.85 -0.88; Ca 0.24 -3.13 1.08; Si 3.04 1.74 -0.81; O 3.38 -1.04 1.22; Ca 3.36 -1.56 -1.19; O 2.69 3.02 0.10; O 4.28 0.85 -0.27; O 3.32 2.14 -2.33; O 1.30 -3.92 -2.24; O 2.06 -4.24 0.33", "rates": {"25 °C": {"log10_prefactor_per_s": 13.0, "its_range_over_the_methods": [-19.7, -17.7], "free_energy_of_reaction_eV": 1.18}, "400 °C": {"log10_prefactor_per_s": 13.1, "log10_rate_at_1_bar_per_s": -4.0, "its_range_over_the_methods": [-6.2, -4.0], "free_energy_of_reaction_eV": 1.83}, "900 °C": {"log10_prefactor_per_s": 13.2, "log10_rate_at_1_bar_per_s": -0.2, "its_range_over_the_methods": [-1.4, -0.2], "free_energy_of_reaction_eV": 2.66}}}}, {"cell": 3, "atoms_M_and_X": [16, 79], "chosen_for": "being typical", "outcome": "The path has one saddle. The barrier counts from another minimum of the molecule's, which lies 0.12 eV under the path's start. The molecule rests on another atom than M, and the barrier includes its move from there, where it may split more easily. M and X stay bonded in the products.", "over_the_free_gas_and_the_bare_film_eV": {"before the top": {"r²SCAN+rVV10": -1.07, "r²SCAN": -0.85, "rev-vdW-DF2": -0.85, "PBE0-D3(BJ)": -1.03}, "top": {"r²SCAN+rVV10": 0.26, "r²SCAN": 0.49, "rev-vdW-DF2": 0.41, "PBE0-D3(BJ)": 0.36}, "products": {"r²SCAN+rVV10": 0.16, "r²SCAN": 0.4, "rev-vdW-DF2": 0.31, "PBE0-D3(BJ)": 0.28}}, "barrier_eV": {"r²SCAN+rVV10": 1.33, "r²SCAN": 1.34, "rev-vdW-DF2": 1.26, "PBE0-D3(BJ)": 1.39}, "r²SCAN+rVV10": {"zero-point_energies_to_add_eV": {"before the top": 0.12, "top": 0.08, "products": 0.12}, "top's_imaginary_wavenumber_with_the_rest_of_the_film_held_per_cm": 309, "bare_film": {"M's_neighbours_Å": "O 1.97, O 1.99, O 2.04, O 2.09, O 2.25, O 2.55", "X's_neighbours_Å": "Si 1.60, Mg 1.97, Ca 2.41", "angles_at_X_from_M_degrees": [101, 129], "distances_Å": {"M–X": 1.97}, "Bader_charges": {"M": 1.69, "X": -1.61}, "gap_at_Γ_eV": {"r²SCAN+rVV10": 4.42, "PBE0-D3(BJ)": 6.39}}, "before the top": {"distances_Å": {"M–X": 1.96, "M–Y": 5.84, "Y–H": 0.98, "X–H": 4.21}, "Bader_charges": {"M": 1.69, "X": -1.61, "Y": -1.38, "H": 0.67}, "Y's_neighbours_Å": "H 0.98, H 1.01, Ca 2.43, Ca 2.52", "other_bonds_changed": {"made": {"Ca–O(Y)": 2}}, "gap_at_Γ_eV": {"r²SCAN+rVV10": 4.47, "PBE0-D3(BJ)": 6.45}}, "top": {"distances_Å": {"M–X": 2.19, "M–Y": 1.97, "Y–H": 1.9, "X–H": 0.98}, "Bader_charges": {"M": 1.69, "X": -1.5, "Y": -1.43, "H": 0.65}, "other_bonds_changed": {"made": {"Ca–O(X)": 1, "Ca–O": 2, "Ca–O(Y)": 1, "Mg–O": 3}, "parted": {"Ca–O": 4, "Ca–O(X)": 1, "Mg(M)–O": 1}}, "gap_at_Γ_eV": {"r²SCAN+rVV10": 4.25, "PBE0-D3(BJ)": 6.27}}, "products": {"distances_Å": {"M–X": 2.11, "M–Y": 1.95, "Y–H": 2.69, "X–H": 0.99}, "Bader_charges": {"M": 1.69, "X": -1.5, "Y": -1.44, "H": 0.65}, "Y's_neighbours_Å": "H 0.97, Mg 1.95, Ca 2.37", "other_bonds_changed": {"made": {"Ca–O(X)": 1, "Ca–O": 2, "Ca–O(Y)": 1, "Mg–O": 2}, "parted": {"Ca–O": 4, "Ca–O(X)": 1, "Mg(M)–O": 1}}, "gap_at_Γ_eV": {"r²SCAN+rVV10": 4.14, "PBE0-D3(BJ)": 6.14}}, "atoms_about_M_at_the_top_Å": "Mg(M) 0.00 0.00 0.00; O(Y) -1.78 0.66 0.52; O -0.46 -0.46 -1.92; O 1.90 -0.11 -0.70; O 0.76 1.26 1.51; O(X) -1.05 -1.66 0.96; H(H) -1.42 -0.93 1.50; H -2.22 1.36 0.00; O 1.06 2.42 -0.82; Si 0.56 2.69 0.77; Si 2.25 1.33 -1.24; Si -0.56 -2.04 -2.02; O 0.61 -2.85 -1.23; Si -2.40 -2.41 0.22; O -2.02 -2.47 -1.36; Ca -1.60 1.74 2.55; O -0.93 3.24 0.90; Ca 0.81 -3.33 1.15; O -0.35 -0.56 3.84; O -2.85 2.49 -1.40; O -3.81 -1.74 0.45; O -2.20 -3.92 0.81; O -0.27 -3.29 3.28; O -3.10 0.14 3.68", "rates": {"25 °C": {"log10_prefactor_per_s": 13.5, "log10_rate_once_there_per_s": -9.0, "log10_rate_at_1_bar_per_s": -9.0, "its_range_over_the_methods": [-10.1, -7.8], "free_energy_of_reaction_eV": 0.74}, "400 °C": {"log10_prefactor_per_s": 13.4, "log10_rate_once_there_per_s": 3.5, "log10_rate_at_1_bar_per_s": 2.3, "its_range_over_the_methods": [0.6, 2.3], "free_energy_of_reaction_eV": 1.38}, "900 °C": {"log10_prefactor_per_s": 13.5, "log10_rate_once_there_per_s": 7.7, "log10_rate_at_1_bar_per_s": 3.5, "its_range_over_the_methods": [2.5, 3.5], "free_energy_of_reaction_eV": 2.2}}}}], "run_times": ["r²SCAN+rVV10 relaxation of the film alone, in VASP, 3 runs (110 atoms): 243 to 399 s each on 16 vCPUs (Intel Xeon).", "a search for the reaction's paths with the learned potential PET-MAD and D3(BJ), 3 runs (113 atoms): 6,346 to 7,335 s each on 8 vCPUs (AMD EPYC).", "r²SCAN+rVV10 search for the saddle and its two sides, in VASP, with the learned potential PET-MAD choosing the steps, 5 runs (113 atoms): 567 to 3,911 s each on 16 vCPUs (AMD EPYC, Intel Xeon).", "r²SCAN+rVV10 relaxation of the products, in VASP, with the learned potential PET-MAD choosing the steps, 5 runs (113 atoms): 239 to 677 s each on 16 vCPUs (AMD EPYC, Intel Xeon).", "r²SCAN+rVV10 relaxation of the film once the gas is taken out, in VASP, with the learned potential PET-MAD choosing the steps, 5 runs (110 atoms): 370 to 1,880 s each on 16 vCPUs (AMD EPYC, Intel Xeon).", "a search for the molecule's other poses with the learned potential PET-MAD and D3(BJ), 4 runs (113 atoms): 102 to 240 s each on 4 vCPUs (AMD EPYC).", "single points in r²SCAN+rVV10, then rev-vdW-DF2, then r²SCAN, then PBE0-D3(BJ), in VASP, 17 runs (3 to 113 atoms): 158 to 3,768 s each on 16 vCPUs (AMD EPYC, Intel Xeon).", "r²SCAN+rVV10 vibrations of the reacting atoms, by finite differences, in VASP, 19 runs (110 to 113 atoms): 667 to 2,379 s each on 16 vCPUs (AMD EPYC, Intel Xeon).", "r²SCAN+rVV10 single points with no spin, opposed spins and as a triplet, in VASP, 9 runs (113 atoms): 547 to 2,002 s each on 16 vCPUs (AMD EPYC, Intel Xeon).", "r²SCAN+rVV10 relaxation of the intact molecule, in VASP, with the learned potential PET-MAD choosing the steps (113 atoms): 281 s on 16 vCPUs (AMD EPYC).", "r²SCAN+rVV10 relaxation and vibrations of the free gas, in VASP (3 atoms): 507 s on 16 vCPUs (Intel Xeon)."]}